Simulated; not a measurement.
{"formula": "PdIrO4", "space_group": "P2/m", "property": "orbital make-up of the electronic states", "method": {"name": "r²SCAN, with Löwdin's projections of the states", "program": "our DFT code", "known_error": "In our tests on 61 crystals, our DFT code and VASP agreed within 0.05 eV on a centre and 1 point on a share nine times in ten, but another choice of orbitals often changes a share by 10 to 60% of itself, and typically moves a centre by 0.1 eV, or by 0.3 for an early metal's d and 0.7 for a metal's p."}, "notes": ["Our DFT code projects the states on free atoms' orbitals, made orthogonal by Löwdin's method, and our own script averages over energy, so counts and shares are approximate.", "A shell's centre is the mean energy of the middle 80% of its filled states, over all its element's atoms, and its marks are the means around their 10% and 90% points. Its count includes its share of the bonds, so a formally empty shell has one too.", "What a shell has below the lowest energy that is counted, as in the 2s bands of N, O and F, is left out, so its count can be short.", "Energies are from the Fermi level, and states are counted down to −12 eV. A shell may have gaps between its marks, so its centre is a mean and needn't be a level. Weight in a distant band can pull a mark far out, and the centre too.", "Densities of states are of both spins, and are converged to about 5%, except beside narrow peaks and in dips. Those at the Fermi level are averaged over about 0.1 eV, so beside a steep edge they take in its tail.", "The rest of the states lies in shells that aren't named, such as most elements' outer s, or in no orbital, as between the atoms. Most metals' empty p shells aren't projected on, so their neighbours' counts and shares take in part of that weight.", "These states are calculated without spin–orbit coupling, which would split Ir 5d.", "The remaining notes are on the crystal's structure and ground state.", "Without a U, r²SCAN can turn an insulating oxide or halide with moments into a metal.", "The magnetic orders were compared without spin–orbit coupling, which is strong on Ir, and can change which is lowest.", "r²SCAN can give a metal moments that are too large, or that the real one lacks, and can choose the wrong order."], "caution": "The crystal's structure or ground state is in some doubt; see the notes after the results.", "values": {"filled_shells": {"Pd 4d": {"electrons_per_atom": 8.0, "centre_eV": -4.26, "lower_mark_eV": -7.6, "upper_mark_eV": -1.6}, "Ir 5d": {"electrons_per_atom": 6.5, "centre_eV": -4.13, "lower_mark_eV": -8.0, "upper_mark_eV": -0.7}, "O 2p": {"electrons_per_atom": 4.8, "centre_eV": -4.84, "lower_mark_eV": -7.9, "upper_mark_eV": -1.5}}, "states_at_the_fermi_level_per_eV_per_atom": 0.18, "mean_states_per_eV_per_atom_in_ranges_from_the_fermi_level": {"−1.5 to 0 eV": 0.46, "−0.3 to 0 eV": 0.37, "0 to 0.3 eV": 0.24, "0 to 1.5 eV": 0.47}, "shares_at_the_fermi_level_percent": {"O 2p": 40, "Ir 5d": 28, "Pd 4d": 25, "the rest": 7}, "states_at_the_fermi_level_per_eV_per_atom_of_its_element": {"Pd 4d": 0.28, "Ir 5d": 0.3, "O 2p": 0.11}}, "structure": {"cell": {"a": 4.431, "b": 3.162, "c": 4.568, "beta": 90.34}, "sites": [["Pd", "1a", 0, 0, 0], ["Ir", "1h", 0.5, 0.5, 0.5], ["O", "2m", 0.2841, 0, 0.6617], ["O", "2n", 0.2284, 0.5, 0.1719]], "relaxed_in": "r²SCAN", "starting_structure": "a calculated one, made by putting other elements into a structure from the Materials Project or the Crystallography Open Database and relaxing it with the learned potential PET-OMat"}, "ground_state": {"method": "r²SCAN", "program": "our DFT code", "energy_above_hull_meV_per_atom": 0, "magnetic_order": "antiferromagnetic"}, "notes_on_the_results": {"notes": ["Within 1.5 eV of the Fermi level the density of states, per eV and atom and averaged over about 0.1 eV, is highest (0.66) at +0.55 eV. Within 1.5 eV of the Fermi level it is lowest (0.17) at +0.05 eV.", "The remaining notes are on the crystal's structure and ground state.", "The crystal's relaxation began in space group Cmmm with 6 atoms in the primitive cell, and didn't keep that symmetry.", "Against the structure on which the magnetic orders were first compared, the lowest one's relaxation strains the crystal by up to 1.6% and shifts atoms by up to 0.18 Å.", "Spin–orbit coupling takes the ground state's density of states at the Fermi level from 0.18 to 0.28 per eV per atom."]}, "run_times": {"this_property": ["Our DFT code, r²SCAN single point with density of states (12 atoms, 352 k-points, 2,520-point k-mesh for the density of states, spin-polarised): 34 s on 16 vCPUs (AMD EPYC)."]}}